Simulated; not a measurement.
{"formula": "Tl2AgNpBr8", "space_group": "P2/m", "property": "plasma frequency and Fermi velocity", "method": {"name": "r²SCAN+U (U = 1 eV on Np)", "program": "The DFT code and BoltzTraP2 26.3.1", "known_error": "In our tests on 28 metals, its plasma frequencies missed the measured ones by 13% in the median and were mostly too high, most of all in the magnets Fe and FeSn, at 1.7 and 2.6 times the measured."}, "notes": ["BoltzTraP2 interpolated the bands from 390 irreducible k-points. The sums over the Fermi surface are at 300 K, without spin–orbit coupling. The plasma frequency is Drude's, unscreened. All electrons are taken to have one mean free path λ, which isn't calculated. Correlations that make electrons heavier are left out.", "In reality an actinide's 5f bands are much changed by spin–orbit coupling and by correlation, which are left out, so these figures are only a rough guide wherever those bands reach the Fermi level.", "These figures depend on the U, and this method can leave a real Mott insulator metallic.", "These are the figures of the magnetic order that is given, and can change much with that order.", "The remaining notes are on the crystal's structure and ground state.", "The ground state's moments on neptunium are the spins alone, without the orbital moments that spin–orbit coupling brings. The real moments on neptunium, and their order, may be quite different, or they may vanish.", "r²SCAN+U can choose the wrong magnetic order, or give one to a crystal that really has none."], "caution": "The crystal's structure or ground state is in some doubt; see the notes after the results.", "structure": {"cell": {"a": 6.866, "b": 8.51, "c": 7.317, "beta": 92.09}, "sites": [["Tl", "2i", 0, 0.2301, 0], ["Ag", "1g", 0.5, 0, 0.5], ["Np", "1h", 0.5, 0.5, 0.5], ["Br", "2m", 0.2865, 0, 0.2027], ["Br", "2n", 0.2814, 0.5, 0.1744], ["Br", "4o", 0.2638, 0.2637, 0.637]], "relaxed_in": "r²SCAN+U (U = 1 eV on Np)", "starting_structure": "a calculated one from the Alexandria database"}, "values": {"plasma_frequency_eV": 1.18, "rms_fermi_velocity_1e5_m_per_s": 1.94, "resistivity_times_mean_free_path_1e-16_ohm_m2": 76.2, "lowest_plasma_frequency_eV": 0.88, "highest_plasma_frequency_eV": 1.62, "resistivity_times_mean_free_path_along_best_axis_1e-16_ohm_m2": 45.4, "resistivity_times_mean_free_path_along_worst_axis_1e-16_ohm_m2": 128, "spin_polarisation_of_current_percent": -8}, "ground_state": {"method": "r²SCAN+U", "program": "dft", "energy_above_hull_meV_per_atom": 81, "magnetic_order": "ferromagnetic", "kind_of_order_is_decided_in_this_method": false}, "notes_on_the_results": {"notes": ["The plasma frequency is 1.62 eV at 2° from [101], 0.88 along [10−1] and 0.88 along b, with a root mean square of 1.18.", "The resistivity times λ is 45.4 × 10⁻¹⁶ Ω m² along [101], 105 at 3° from [10−1] and 128 along b, with a harmonic mean of 76.2.", "The mean plasma frequency is 0.80 eV for the majority spin and 0.87 eV for the minority spin, which add in squares. In these sums the two spins have 0.25 and 0.25 states per eV and atom, with root-mean-square velocities of 1.86 and 2.02 × 10⁵ m/s. With one relaxation time, the current's spin polarisation is 8%, in favour of the minority spin.", "The remaining notes are on the crystal's structure and ground state.", "The magnetic order is undecided, since the lowest states are too close to rank with confidence.", "The ground state's Fermi level lies about 0.5 eV below a gap of about 0.7 eV, with 1 hole between them for every 12 atoms.", "The crystal comes out as a metal with its U, which suits insulators: a U favours moments, and an order of charges or orbitals that would open a gap can be missed."]}, "run_times": {"this_property": ["r²SCAN+U single point with band energies, 5 runs (12 atoms, 216 k-points, spin-polarised): from 73 s (bands at 62 k-points) to 6.3 min (bands at 320 k-points) on 16 vCPUs, summing to 20 min.", "BoltzTraP2, band interpolation and Boltzmann transport, 3 runs (12 atoms, 6 bands): from 2 s (62 irreducible k-points) to 3 s (390 irreducible k-points) on 4 vCPUs (AMD EPYC), summing to 7 s.", "Together these used 5.3 vCPU-hours."]}}